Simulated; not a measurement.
{"formula": "Sr2Rh4Ga3Sn", "space_group": "P-4m2", "property": "Mössbauer parameters", "of": {"nucleus": "119Sn"}, "method": {"name": "r²SCAN", "program": "dft", "known_error": "In our tests its isomer shifts missed 27 measured ones by 0.12 mm/s on average, and its splittings were typically a quarter off, and too large for tin(II)."}, "notes": ["The parameters are for atoms at rest. Velocities are for the γ ray of 23.87 keV. The splitting has the sign of eQVzz, for the excited level's tabulated quadrupole moment Q of −132 mb (Stone, IAEA, INDC(NDS)-0833, 2021).", "The isomer shift is against CaSnO₃ or SnO₂, from the density at the nucleus by a straight line that is fitted to the measured shifts of 27 sites. How well it ranks similar crystals hasn't been tested.", "Spin–orbit coupling is left out, which can move the gradients at and beside Sn. In our tests it moved some heavy elements' by next to nothing, and Bi's in Bi₂Se₃ by over half."], "structure": {"cell": {"a": 4.404, "c": 10.199}, "sites": [["Sr", "2g", 0, 0.5, 0.2331], ["Rh", "1a", 0, 0, 0], ["Rh", "1b", 0.5, 0.5, 0], ["Rh", "2g", 0, 0.5, 0.6341], ["Ga", "1c", 0.5, 0.5, 0.5], ["Ga", "2g", 0, 0.5, 0.8848], ["Sn", "1d", 0, 0, 0.5]], "relaxed_in": "r²SCAN", "starting_structure": "a calculated one from the Alexandria database"}, "values": {"sites": {"Sn": {"isomer_shift_mm_per_s": 1.77, "quadrupole_splitting_mm_per_s": 0.62, "Vzz_1e21_V_per_m2": -7.45, "asymmetry": 0, "Vzz_axis": "along c"}}}, "ground_state": {"method": "r²SCAN", "program": "dft", "energy_above_hull_meV_per_atom": 49, "magnetic_order": "none"}, "notes_on_the_results": {"notes": ["By Löwdin's projections, Sn's valence shell holds 1.26 s and 2.51 p electrons, of which the p orbital along the axis of Vzz holds 0.93 electrons, and the two across it 0.79 each on average. These counts move charge from anions to cations, so they compare only between sites with like neighbours, and to about 0.03 electron. In our tests an imbalance of under 0.2 electron followed the gradient poorly. In a few test crystals an s electron was worth about +3.6 mm/s of shift, and a p electron −0.4."]}, "run_times": {"this_property": ["r²SCAN single point with electric field gradients, 2 runs (10 atoms): 17 s (968 k-points) and 28 s (1,960 k-points) on 16 vCPUs (AMD EPYC).", "r²SCAN single point (10 atoms, 432 k-points): 41 s on 4 vCPUs (AMD EPYC).", "Together these used 15 vCPU-minutes."]}}